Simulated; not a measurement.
{"formula": "NbFeB", "space_group": "P-62m", "property": "surface energy and work function", "of": {"face": "(1 0 -1 0)", "terminations": ["B, with Nb at 0.40 Å beneath it as cut", "Fe, with NbFeB at 1.27 Å beneath it as cut"]}, "method": {"name": "r²SCAN on a slab", "program": "dft", "known_error": "In our r²SCAN tests on four faces of Fe and Ni, work functions were 0.25 to 1.0 eV too low, and Fe's mean surface energy matched measurement; other magnets' are untested."}, "notes": ["Those differ slightly, which adds to the error of any difference between the runs, and can by itself fail a check.", "The slab was started in the crystal's magnetic order, and no other was tried at the face.", "The surface stress is rough: in our test on one face of a metal, it went from 0.8 to 1.9 N/m with the mesh and the thickness.", "The moments are sizes, for each element's outermost atoms, however deep those lie. Each is within a sphere whose radius is about 0.4 of its atom's shortest bond, so a change in that bond at the face changes the value by that alone.", "The cut breaks 31.4 Nb–Fe (2.64 to 2.68 Å), 15.7 Fe–B (2.33 to 2.35 Å), 15.7 Nb–B (2.42 to 2.48 Å) and 10.5 Nb–Nb (3.16 to 3.17 Å) bonds per nm², for the two new faces together.", "The slab's two sides differ, so its energy and stress are their means, and any pair of numbers is in the order of the terminations.", "The slab is bare and stoichiometric. A learned potential (PET-OMat) chose its cut and starting positions, from which r²SCAN relaxed it, with its middle held. A reconstruction may have been missed, and no other thickness was tried.", "The remaining notes are on the crystal's structure and ground state.", "A real form can lie above another if it is made at high pressure or temperature. DFT can also misrank two forms, as r²SCAN puts rutile above anatase, and hcp Co above bcc.", "r²SCAN puts the magnetic metals Cr, Fe and Co too low in energy beside many of their compounds, so one that has been made can seem unstable, most of all where that element is among its competing phases.", "r²SCAN can give a metal moments that are too large, or that the real one lacks, and can choose the wrong order."], "caution": "The crystal's structure or ground state is in some doubt; see the notes after the results.", "values": {"mean_surface_energy_J_per_m2": 3.38, "work_function_eV": [4.07, 4.08], "mean_tensile_surface_stress_averaged_over_directions_N_per_m": 2.3, "outer_atoms_move_out_from_slab_middle_A": [{"B": -0.29}, {"Fe": -0.04}], "moment_within_spheres_of_topmost_atoms_μB": [{"Fe": 1.59}, {"Fe": 2.69}], "their_moment_within_spheres_in_the_crystal_μB": [{"Fe": 1.54}, {"Fe": 1.82}]}, "structure": {"cell": {"a": 6.036, "c": 3.172}, "sites": [["Nb", "3f", 0.4094, 0, 0], ["Fe", "3g", 0.7569, 0, 0.5], ["B", "1a", 0, 0, 0], ["B", "2d", "1/3", "2/3", 0.5]], "relaxed_in": "r²SCAN", "starting_structure": "a calculated one from the Materials Project", "slab": {"atoms": 18, "thickness_A": 10.5, "surface_cell": {"a": 3.17, "b": 6.03, "gamma": 90.0}}}, "ground_state": {"method": "r²SCAN", "program": "dft", "energy_above_hull_meV_per_atom": 62, "magnetic_order": "ferrimagnetic"}, "notes_on_the_results": {"notes": ["Another cut of this face gives 3.43 J/m², as the mean of its two sides.", "The remaining notes are on the crystal's structure and ground state.", "Another structure of this formula, one built by analogy in space group Cmcm, lies 9 meV per atom below the crystal.", "A non-collinear magnetic order, of which none was calculated, is likely to be lower.", "In its magnetic order, a distortion shifts atoms by up to 0.01 Å, which is averaged out in the structure that is given."]}, "run_times": {"this_property": ["The learned potential PET-OMat, first guess at the structure, which DFT may not use (9 atoms): 9 s on 4 vCPUs (AMD EPYC).", "The learned potential PET-OMat, screening and relaxations of candidate slabs, 3 runs (at most 96 atoms): from 22 s (1 face) to 2.6 min (10 faces) on 16 vCPUs, summing to 3.7 min.", "r²SCAN relaxation in a fixed cell, 4 runs (spin-polarised, cell with vacuum): from 69 s (18 atoms, 72 k-points, 5 steps) to 2.1 min (45 atoms, 36 k-points, 6 steps) on 16 vCPUs (AMD EPYC), summing to 6.3 min.", "r²SCAN single point (45 atoms, 64 k-points, spin-polarised, cell with vacuum): 8 s on one H100 GPU.", "r²SCAN single point, 2 runs (spin-polarised): 44 s (9 atoms, 1,701 k-points) and 2.0 min (36 atoms, 81 k-points, cell with vacuum) on 16 vCPUs (AMD EPYC).", "r²SCAN single point, 2 runs (9 atoms, spin-polarised): 13 min (2,106 k-points) and 18 min (1,920 k-points) on 4 vCPUs (Intel Xeon).", "r²SCAN single point, 2 runs (18 atoms, 162 k-points, spin-polarised, cell with vacuum): 2.7 min each on 16 vCPUs (AMD EPYC).", "Together these used 6.9 vCPU-hours and 8 s of an H100.", "These runs were for 4 cuts of its faces together."]}}